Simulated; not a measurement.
{"formula": "Ga7BN8", "space_group": "Cm", "property": "Raman spectrum", "method": {"name": "harmonic modes at Γ, from force constants, Born charges and Raman tensors by perturbation theory in r²SCAN, with Placzek's formula for a powder's areas at 532 nm and 300 K, off resonance", "program": "The DFT code, with our own scripts for the modes, their symmetries and their areas", "known_error": "In our tests on 40 insulators, half of 110 measured Raman lines were met within 1.4%, and nine in ten within 7%; the line of largest area was the one that is measured strongest in 8 of 10 crystals (whose spectra we took from memory), and no efficiency was set against a measured one."}, "notes": ["Strongest means of largest area. Widths aren't calculated, and a narrow line may stand taller.", "Only a few kinds of bond are examined in naming a mode's motion, so it may also stretch others.", "The remaining notes are on the crystal's structure and ground state.", "The gap in r²SCAN is typically 20 to 30% too narrow, by our tests."], "caution": "Some of these results are doubtful; see the notes after them.", "structure": {"cell": {"a": 10.127, "b": 6.215, "c": 7.377, "beta": 133.1}, "sites": [["Ga", "2a", 0, 0, 0], ["Ga", "2a", 0.0972, 0, 0.6761], ["Ga", "2a", 0.5184, 0, 0.0025], ["Ga", "4b", 0.2661, 0.2506, 0.5136], ["Ga", "4b", 0.3446, 0.2446, 0.1737], ["B", "2a", 0.5934, 0, 0.6744], ["N", "2a", 0.3287, 0, 0.0038], ["N", "2a", 0.4301, 0, 0.6711], ["N", "2a", 0.792, 0, 0.9683], ["N", "2a", 0.9101, 0, 0.6752], ["N", "4b", 0.0777, 0.2775, 0.5267], ["N", "4b", 0.1548, 0.2452, 0.1754]], "relaxed_in": "r²SCAN", "starting_structure": "an ordered model of a disordered alloy, made by putting other elements into a structure from the Materials Project or the Crystallography Open Database and relaxing it with the learned potential PET-OMat"}, "values": {"lines_allowed_by_symmetry": 45, "strongest_line_cm-1": 670, "strongest_line_percent_of_area": 12, "strongest_line_efficiency_1e-9_per_cm_per_sr": 89, "total_efficiency_1e-9_per_cm_per_sr": 710, "lines": [{"frequency_cm-1": 144, "symmetry": "A″", "area_percent_of_strongest": 2, "kinetic_energy_and_motion": "Ga 90%"}, {"frequency_cm-1": 148, "symmetry": "A′", "area_percent_of_strongest": 8, "kinetic_energy_and_motion": "Ga 88%"}, {"frequency_cm-1": 149, "symmetry": "A″", "area_percent_of_strongest": 4, "kinetic_energy_and_motion": "Ga 89%"}, {"frequency_cm-1": 170, "symmetry": "A″", "area_percent_of_strongest": "<1", "kinetic_energy_and_motion": "Ga 91%"}, {"frequency_cm-1": 171, "symmetry": "A′", "area_percent_of_strongest": 3, "kinetic_energy_and_motion": "Ga 91%"}, {"frequency_cm-1": 172, "symmetry": "A″", "area_percent_of_strongest": 5, "kinetic_energy_and_motion": "Ga 93%"}, {"frequency_cm-1": 175, "symmetry": "A″", "area_percent_of_strongest": "<1", "kinetic_energy_and_motion": "Ga 91%"}, {"frequency_cm-1": 176, "symmetry": "A′", "area_percent_of_strongest": 1, "kinetic_energy_and_motion": "Ga 91%"}, {"frequency_cm-1": 184, "symmetry": "A″", "area_percent_of_strongest": "<1", "kinetic_energy_and_motion": "Ga 92%"}, {"frequency_cm-1": 187, "symmetry": "A′", "area_percent_of_strongest": 3, "kinetic_energy_and_motion": "Ga 93%"}, {"frequency_cm-1": 220, "symmetry": "A′", "area_percent_of_strongest": "<1", "kinetic_energy_and_motion": "Ga 91%"}, {"frequency_cm-1": 234, "symmetry": "A′", "area_percent_of_strongest": 7, "kinetic_energy_and_motion": "Ga 89%"}, {"frequency_cm-1": 247, "symmetry": "A″", "area_percent_of_strongest": 4, "kinetic_energy_and_motion": "Ga 87%"}, {"frequency_cm-1": 276, "symmetry": "A′", "area_percent_of_strongest": 2, "kinetic_energy_and_motion": "Ga 91%"}, {"frequency_cm-1": 326, "symmetry": "A′", "area_percent_of_strongest": 29, "kinetic_energy_and_motion": "Ga 97%"}, {"frequency_cm-1": 346, "symmetry": "A′", "area_percent_of_strongest": 10, "kinetic_energy_and_motion": "Ga 98%"}, {"frequency_cm-1": 355, "symmetry": "A″", "area_percent_of_strongest": 3, "kinetic_energy_and_motion": "Ga 96%"}, {"frequency_cm-1": 361, "symmetry": "A′", "area_percent_of_strongest": 11, "kinetic_energy_and_motion": "Ga 99%"}, {"frequency_cm-1": 444, "symmetry": "A″", "area_percent_of_strongest": 25, "kinetic_energy_and_motion": "N 83%"}, {"frequency_cm-1": 455, "symmetry": "A′", "area_percent_of_strongest": 10, "kinetic_energy_and_motion": "N 75%, Ga 19%; shifts BN₄ groups"}, {"frequency_cm-1": 470, "symmetry": "A′", "area_percent_of_strongest": 10, "kinetic_energy_and_motion": "N 68%, Ga 21%; shifts BN₄ groups"}, {"frequency_cm-1": 471, "symmetry": "A″", "area_percent_of_strongest": 4, "kinetic_energy_and_motion": "N 43%, B 39%, Ga 17%"}, {"frequency_cm-1": 504, "symmetry": "A′", "area_percent_of_strongest": 10, "kinetic_energy_and_motion": "N 52%, B 42%; stretches B–N antisymmetrically"}, {"frequency_cm-1": 555, "symmetry": "A″", "area_percent_of_strongest": 4, "kinetic_energy_and_motion": "N 93%; turns BN₄ groups"}, {"frequency_cm-1": 571, "symmetry": "A″", "area_percent_of_strongest": 26, "kinetic_energy_and_motion": "N 92%; turns BN₄ groups"}, {"frequency_cm-1": 574, "symmetry": "A′", "area_percent_of_strongest": 27, "kinetic_energy_and_motion": "N 92%; turns BN₄ groups"}, {"frequency_cm-1": 592, "symmetry": "A′", "area_percent_of_strongest": 41, "kinetic_energy_and_motion": "N 88%"}, {"frequency_cm-1": 601, "symmetry": "A″", "area_percent_of_strongest": 15, "kinetic_energy_and_motion": "N 92%; stretches Ga–N"}, {"frequency_cm-1": 605, "symmetry": "A′", "area_percent_of_strongest": 18, "kinetic_energy_and_motion": "N 86%; stretches Ga–N"}, {"frequency_cm-1": 615, "symmetry": "A″", "area_percent_of_strongest": 13, "kinetic_energy_and_motion": "N 85%; stretches Ga–N"}, {"frequency_cm-1": 617, "symmetry": "A′", "area_percent_of_strongest": 25, "kinetic_energy_and_motion": "N 90%; stretches Ga–N"}, {"frequency_cm-1": 626, "symmetry": "A″", "area_percent_of_strongest": 10, "kinetic_energy_and_motion": "N 90%; stretches Ga–N"}, {"frequency_cm-1": 631, "symmetry": "A′", "area_percent_of_strongest": 8, "kinetic_energy_and_motion": "N 83%; stretches Ga–N"}, {"frequency_cm-1": 662, "symmetry": "A″", "area_percent_of_strongest": 2, "kinetic_energy_and_motion": "N 89%; stretches Ga–N"}, {"frequency_cm-1": 670, "symmetry": "A′", "area_percent_of_strongest": 100, "kinetic_energy_and_motion": "N 84%; stretches Ga–N"}, {"frequency_cm-1": 676, "symmetry": "A′", "area_percent_of_strongest": 67, "kinetic_energy_and_motion": "N 82%; stretches Ga–N"}, {"frequency_cm-1": 683, "symmetry": "A″", "area_percent_of_strongest": 27, "kinetic_energy_and_motion": "N 71%, B 22%; stretches Ga–N"}, {"frequency_cm-1": 706, "symmetry": "A′", "area_percent_of_strongest": 44, "kinetic_energy_and_motion": "N 81%; stretches Ga–N"}, {"frequency_cm-1": 713, "symmetry": "A′", "area_percent_of_strongest": 83, "kinetic_energy_and_motion": "N 94%; stretches Ga–N"}, {"frequency_cm-1": 716, "symmetry": "A′", "area_percent_of_strongest": 38, "kinetic_energy_and_motion": "N 79%, B 18%; stretches Ga–N"}, {"frequency_cm-1": 716, "symmetry": "A″", "area_percent_of_strongest": 24, "kinetic_energy_and_motion": "N 90%; stretches Ga–N"}, {"frequency_cm-1": 740, "symmetry": "A′", "area_percent_of_strongest": 9, "kinetic_energy_and_motion": "N 96%; stretches Ga–N"}, {"frequency_cm-1": 750, "symmetry": "A″", "area_percent_of_strongest": 25, "kinetic_energy_and_motion": "N 88%; stretches Ga–N"}, {"frequency_cm-1": 761, "symmetry": "A′", "area_percent_of_strongest": 20, "kinetic_energy_and_motion": "N 81%, B 17%; stretches Ga–N"}, {"frequency_cm-1": 770, "symmetry": "A′", "area_percent_of_strongest": 24, "kinetic_energy_and_motion": "N 70%, B 28%; stretches Ga–N"}], "optical_modes_by_where_symmetry_allows_them": {"Raman and infrared": "26A′ + 19A″"}, "mean_electronic_permittivity": 5.44}, "ground_state": {"method": "r²SCAN", "program": "dft", "energy_above_hull_meV_per_atom": 136, "magnetic_order": "none"}, "notes_on_the_results": {"notes": ["The line at 713 cm⁻¹ is 83% as strong as the strongest, so a small error could make them change places.", "In the vibration at 670 cm⁻¹, with the largest move of an atom taken as 0.1 Å, the first-order changes of length include −0.03 to +0.10 Å for B–N (1.64 to 1.70 Å long, and changing most at 1.64) and −0.07 to +0.11 Å for Ga–N (1.89 to 2.00 Å long, and changing most at 1.93).", "With a least direct gap of only 2.54 eV in r²SCAN, the Raman strengths are rough, and in our test a gap of 1.2 eV gave ZnO the wrong strongest line. They grow fast as a gap narrows, so any error in the gap shows in them, and a laser of 2.33 eV that is near the real gap, or above it, gives other strengths, by resonance.", "Polar modes are given at their transverse frequencies, with only the Raman area that is scattered within about 15 cm⁻¹ of those. Their longitudinal and oblique waves scatter at other frequencies, up to 836 cm⁻¹, and are left out of the lines, the total and the shares.", "A separate calculation of its harmonic spectrum, by frozen waves, found no imaginary mode at its own wavevectors."]}, "run_times": {"this_property": ["r²SCAN DFPT Γ-point phonons, permittivity and Born charges with their ground state (16 atoms, 100 k-points, further k-points of its own for the field's response): 64 s on 16 vCPUs (AMD EPYC).", "r²SCAN DFPT Raman tensors and χ⁽²⁾ with their ground state (16 atoms, 4×4×4 k-mesh, 5×5×5 k-mesh for the density and further k-points of its own for the field's response): 4.9 min on 16 vCPUs (AMD EPYC).", "Together these used 95 vCPU-minutes."]}}